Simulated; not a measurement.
{"formula": "PdCu7Zn4", "space_group": "P-1", "property": "electric field gradients and quadrupole couplings", "method": {"name": "r²SCAN", "program": "our DFT code", "known_error": "In our tests on 74 crystals, 83 quadrupole couplings of various elements lay typically 10% from the measured ones, and within 25% four times in five, though small ones can be far off."}, "notes": ["The gradients are for atoms at rest. Vzz is the tensor's principal value of largest size. A coupling is the size of eQVzz/h, for the isotope's tabulated quadrupole moment Q (Stone, IAEA, INDC(NDS)-0833, 2021). A site's number counts its element's sites in the structure's order.", "The gradient at Pd is what is left of large parts that cancel. In our repeats of gradients over 0.3 × 10²¹ V/m² that passed our other checks, our DFT code's and VASP's sizes differed by over a quarter at 3 of 36 sites of Pd and 12 of 55 of Pt."], "caution": "Some of these results are doubtful; see the notes after them.", "structure": {"cell": {"a": 4.514, "b": 5.204, "c": 6.875, "alpha": 67.66, "beta": 89.66, "gamma": 89.99}, "sites": [["Pd", "1a", 0, 0, 0], ["Cu", "1c", 0, 0.5, 0], ["Cu", "2i", 0.1682, 0.5747, 0.337], ["Cu", "2i", 0.3294, 0.67, 0.669], ["Cu", "2i", 0.4961, 0.7392, 0.0009], ["Zn", "2i", 0.1704, 0.0897, 0.3286], ["Zn", "2i", 0.3397, 0.1797, 0.6703]], "relaxed_in": "r²SCAN", "starting_structure": "a calculated one from the Alexandria database"}, "values": {"sites": {"Pd": {"Vzz_1e21_V_per_m2": 2.43, "asymmetry": 0.56, "isotope": "105Pd", "quadrupole_coupling_size_MHz": 38.8, "highest_NQR_line_MHz": 11.0}, "Cu1": {"Vzz_1e21_V_per_m2": -2.14, "asymmetry": 0.86, "Vzz_axis": "towards a neighbouring Pd", "isotope": "63Cu", "quadrupole_coupling_size_MHz": 11.4, "highest_NQR_line_MHz": 6.35}, "Cu2": {"Vzz_1e21_V_per_m2": -1.54, "asymmetry": 0.83, "Vzz_axis": "at 88° to its shortest bond (to Zn)", "isotope": "63Cu", "quadrupole_coupling_size_MHz": 8.22, "highest_NQR_line_MHz": 4.56}, "Cu3": {"Vzz_1e21_V_per_m2": 1.14, "asymmetry": 0.95, "Vzz_axis": "at 20° to its shortest bond (to Zn)", "isotope": "63Cu", "quadrupole_coupling_size_MHz": 6.05, "highest_NQR_line_MHz": 3.45}, "Cu4": {"Vzz_1e21_V_per_m2": -1.75, "asymmetry": 1.0, "isotope": "63Cu", "quadrupole_coupling_size_MHz": 9.29, "highest_NQR_line_MHz": 5.36}, "Zn1": {"Vzz_1e21_V_per_m2": 0.94, "asymmetry": 0.42, "isotope": "67Zn", "quadrupole_coupling_size_MHz": 2.78, "highest_NQR_line_MHz": 0.808}, "Zn2": {"Vzz_1e21_V_per_m2": -1.56, "asymmetry": 0.85, "isotope": "67Zn", "quadrupole_coupling_size_MHz": 4.6, "highest_NQR_line_MHz": 1.25}}}, "ground_state": {"method": "r²SCAN", "program": "our DFT code", "energy_above_hull_meV_per_atom": 51, "magnetic_order": "none"}, "notes_on_the_results": {"notes": ["At Cu2, a coarser mesh of k-points changes the gradient by 6%.", "At Cu3, a coarser mesh of k-points changes the gradient by 9%.", "At Cu4, a coarser mesh of k-points changes the gradient by 7%.", "By Löwdin's projections, Cu1's d orbitals hold 9.80 electrons, and dxy + dx²−y² − (dxz + dyz)/2 − dz² is 0.00, with z along the axis of Vzz; Cu2's d orbitals hold 9.82 electrons, and dxy + dx²−y² − (dxz + dyz)/2 − dz² is −0.01, with z along the axis of Vzz; Cu4's d orbitals hold 9.81 electrons, and dxy + dx²−y² − (dxz + dyz)/2 − dz² is 0.00, with z along the axis of Vzz. These counts move charge from anions to cations, so they compare only between sites with like neighbours, and to about 0.03 electron. A positive imbalance makes Vzz more positive, but uneven p orbitals, which aren't counted, often outweigh it.", "At Pd, Zn1 and Zn2, a coarser mesh of k-points may change the gradient by up to a quarter, or by 0.04 × 10²¹ V/m² where it is small.", "Where the asymmetry is near 1, Vzz's sign and axis say little."]}, "run_times": {"this_property": ["Our DFT code, r²SCAN single point with electric field gradients, 2 runs (12 atoms): 31 s (1,232 k-points) and 46 s (560 k-points) on 16 vCPUs.", "Our DFT code, r²SCAN single point (12 atoms, 630 k-points): 85 s on 16 vCPUs (Intel Xeon).", "Together these used 43 vCPU-minutes."]}}